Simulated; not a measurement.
{"formula": "CaGe2O5", "space_group": "C2/c", "property": "point defect", "of": {"defect": "Eu on Ca's site"}, "method": {"name": "HSE06 supercell at one k-point, with the atoms held where r²SCAN left them after a search in PBEsol, and corrected for its size", "program": "VASP 6.6.1, with our DFT code for the band gap and the permittivities, and pydefect 0.10.1 for the correction", "known_error": "Levels of a 4f shell weren't checked against measurement, but in r²SCAN Eu's lay 1.1 and 2.9 eV nearer the valence band, in two crystals, than an empirical model of spectra puts them."}, "notes": ["Charges from +3 to −1 were calculated, in a supercell of 80 atoms whose images lie 9.8 Å apart. There, at one mean-value k-point, away from Γ, VASP relaxed 17 defect structures with PBEsol, and then, with r²SCAN, the best at each charge that the defect held. A relaxation stops, often at its first step in the second functional, once it is predicted to gain under 4 meV more in the first or 8 meV in the second, and that gain is counted. One that runs out of steps may have up to 50 meV left. The size correction (after Kumagai and Oba) uses a static permittivity of 10.7 to 12.2 by axis.", "Each charge's spin was set by Hund's rule.", "The remaining notes are on the crystal's structure and ground state.", "A measured crystal that otherwise matches it is reported with a distortion to a lower symmetry, which the calculated one lacks.", "The gap in r²SCAN is typically 20 to 30% too narrow, by our tests."], "caution": "Some of these results are doubtful; see the notes after them.", "structure": {"cell": {"a": 6.558, "b": 8.786, "c": 6.887, "beta": 113.21}, "sites": [["Ca", "4e", 0, 0.3291, 0.25], ["Ge", "4a", 0, 0, 0], ["Ge", "4e", 0, 0.685, 0.25], ["O", "4e", 0, 0.0689, 0.25], ["O", "8f", 0.1055, 0.202, 0.6017], ["O", "8f", 0.1934, 0.44, 0.9267]], "relaxed_in": "r²SCAN", "starting_structure": "a calculated one from the Materials Project"}, "values": {"stable_charges": null, "transition_levels": null}, "ground_state": {"method": "r²SCAN", "program": "our DFT code", "energy_above_hull_meV_per_atom": 0, "magnetic_order": "none"}, "notes_on_the_results": {"notes": ["VASP then ran HSE06 on three of the defect's structures and on the perfect cell, with the atoms held. Those are the states that were stable in r²SCAN or might become so, with any other spin that lay lowest in PBEsol but that neither of the two could hold, and the hybrid hasn't tested any other charge. The valence-band top is the perfect cell's highest level, moved by r²SCAN's step from its k-point to the true top, and the gap of 4.6 eV is HSE06's by our DFT code.", "Its levels in HSE06 aren't settled, since not every run finished soundly.", "Counting from the valence-band top, the study from r²SCAN's energies, in the same gap, has (+1/0) at 3.10 eV.", "These further numbers aren't settled. A state at a charge of −1 isn't counted, since some of the charge is in a band. If it is counted, then by HSE06's own states, at +1 and −1, (+1/−1) lies 0.36 eV below the conduction-band bottom. The energy of so spread an electron depends on the cell. At its one k-point, the perfect crystal's lowest empty level lies 0.58 eV above the conduction-band bottom, and the electron gains up to 0.14 eV by exchange with itself.", "Another form of this crystal is 2 meV per atom lower, so this one may be unstable to a distortion that this supercell can't hold."]}, "run_times": {"this_property": ["Our DFT code, r²SCAN single point (16 atoms, 48 k-points): 11 s on 4 vCPUs (Intel Xeon).", "Our DFT code, HSE06 single point with band energies (16 atoms, 30 k-points, bands at 1 k-point): 35 s on 16 vCPUs (Intel Xeon).", "Our DFT code, r²SCAN single point with band energies (16 atoms, 135 k-points, bands at 4 k-points): 22 s on 4 vCPUs (Intel Xeon).", "Our DFT code, r²SCAN DFPT Γ-point phonons, permittivity and Born charges with their ground state (16 atoms, 48 k-points, further k-points of its own for the field's response): 35 s on 16 vCPUs (AMD EPYC).", "pydefect, finite-size charge corrections, 20 runs: 2 to 3 s each on 4 vCPUs, summing to 44 s.", "Its runs, timed or not, include those on the perfect crystal, and the semilocal search for the defect's structures."]}}